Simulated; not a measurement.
{"series": "ZrCpCl3* + H* → ZrCl3* + CpH* (CpH is cyclopentadiene, C5H6) (Cp is cyclopentadienyl, C5H5), on the clean faces of conductors", "what_changes": "the face", "about": "These values are gathered from the members' own records, and the series may have further members that aren't given here. A pair of members is compared in the methods that have both. The methods disagree on it if two put it in opposite orders, each by more than any stated margin, and it's otherwise too close to tell if one is within that margin. Signs are counted likewise. A percentage is null where the mean size is within the margin. Agreement between methods doesn't show that they're right.", "quantities": [{"quantity": "the reaction's energy, in eV", "methods_and_checks": ["Plane-wave PAW DFT. rev-vdW-DF2 made the structures and vibrations, from starts that learned potentials proposed, and r²SCAN+rVV10, optB88-vdW and RPBE are single points on those structures. optB88-vdW is close kin to rev-vdW-DF2, so their agreement shows little, and RPBE has no dispersion, so it binds large fragments too weakly. A star marks what is adsorbed. Each fragment is alone in its cell on a clean face, where a film that grows is crowded and rough. Energies are electronic, with no zero-point energy unless they say so. Against 9 binding energies of H, O and small molecules on Ru, Rh and Ir, derived from measurements, the mean absolute error was 0.33 eV (29% of the mean size) in rev-vdW-DF2, 0.49 (43%) in r²SCAN+rVV10, 0.33 (29%) in optB88-vdW and 0.29 (25%) in RPBE. In rev-vdW-DF2, all of them were too strong. RPBE's error is mostly that of NH₃ and two alkanes, which it binds too weakly or not at all. In rev-vdW-DF2, 7 differences between them of over 0.2 eV (0.61 on average) were 25% off, and 100% had the right sign. So rev-vdW-DF2 missed our pass mark (0.2 eV and 25%, with differences under 50% off and 85% right in sign). Trends between faces are barely tested. No measured case had a halogen, a precursor or a large ligand, or was on Mo or a compound. In all 26 whole reactions that were checked against tabulated enthalpies (of metal halides, carbonyls and RuO₄), all four methods put the way from the gaseous precursor to the film too far uphill, by a mean 1.6 to 1.9 eV a molecule (47% to 57% of the mean size). Their spread doesn't show this error, and how it's shared among the steps is unknown."], "members": [{"member": "D0₂₃-ZrAl₃(110)", "rev-vdW-DF2": 0.69, "r²SCAN+rVV10": 0.87, "optB88-vdW": 0.68, "RPBE": 0.51}, {"member": "ZrSi₂(021)", "rev-vdW-DF2": 0.08, "r²SCAN+rVV10": 0.0, "optB88-vdW": 0.2, "RPBE": 0.36}], "agreement": {"margin": 0.05, "all methods but RPBE": {"on_each_member's_sign": {"agree": 1, "disagree": 0, "too_close_to_tell": 1}, "on_each_pair's_order": {"agree": 1, "disagree": 0}}, "all methods": {"on_each_member's_sign": {"agree": 1, "disagree": 0, "too_close_to_tell": 1}, "on_each_pair's_order": {"agree": 1, "disagree": 0}}, "r²SCAN+rVV10 against rev-vdW-DF2": {"on_each_member's_sign": {"agree": 1, "disagree": 0, "too_close_to_tell": 1}, "on_each_pair's_order": {"agree": 1, "disagree": 0}, "mean_difference": 0.05, "mean_absolute_difference_as_percent_of_the_mean_size": 33.8, "mean_absolute_difference_in_changes_between_members_as_percent_of_their_mean_size": 42.6}, "optB88-vdW against rev-vdW-DF2": {"on_each_member's_sign": {"agree": 2, "disagree": 0}, "on_each_pair's_order": {"agree": 1, "disagree": 0}, "mean_difference": 0.055, "mean_absolute_difference_as_percent_of_the_mean_size": 16.9, "mean_absolute_difference_in_changes_between_members_as_percent_of_their_mean_size": 21.3}, "RPBE against rev-vdW-DF2": {"on_each_member's_sign": {"agree": 2, "disagree": 0}, "on_each_pair's_order": {"agree": 1, "disagree": 0}, "mean_difference": 0.05, "mean_absolute_difference_as_percent_of_the_mean_size": 59.7, "mean_absolute_difference_in_changes_between_members_as_percent_of_their_mean_size": 75.4}}}, {"quantity": "the barrier, as the rise from the reactants to the highest of them, the top and the products, in eV", "methods_and_checks": ["Plane-wave PAW DFT. rev-vdW-DF2 made the structures and vibrations, from starts that learned potentials proposed, and r²SCAN+rVV10, optB88-vdW and RPBE are single points on those structures. optB88-vdW is close kin to rev-vdW-DF2, so their agreement shows little, and RPBE has no dispersion, so it binds large fragments too weakly. A star marks what is adsorbed. Each fragment is alone in its cell on a clean face, where a film that grows is crowded and rough. Energies are electronic, with no zero-point energy unless they say so. Against 15 barriers of small molecules on Ru, Rh, Ir and NiAl, derived from measurements (three are those of functionals that match molecular beams, one of them RPBE), the mean absolute error was 0.41 eV (46% of the mean size) in rev-vdW-DF2, 0.50 (55%) in r²SCAN+rVV10, 0.35 (39%) in optB88-vdW and 0.16 (18%) in RPBE. On average rev-vdW-DF2 put the 7 from the gas 0.56 eV (77%) too low, the 5 splittings on the surface 0.29 eV (31%) too low and the 3 recombinations 0.28 eV (22%) too high. In rev-vdW-DF2, 29 differences between them of over 0.2 eV (0.87 on average) were 58% off, and 86% had the right sign. So rev-vdW-DF2 missed our pass mark (0.2 eV and 25%, with differences under 50% off and 85% right in sign). RPBE met it. Trends between faces are barely tested. No measured case had a halogen, a precursor or a large ligand, or was on Mo or a silicide. In all 26 whole reactions that were checked against tabulated enthalpies (of metal halides, carbonyls and RuO₄), all four methods put the way from the gaseous precursor to the film too far uphill, by a mean 1.6 to 1.9 eV a molecule (47% to 57% of the mean size). Their spread doesn't show this error, and how it's shared among the steps is unknown."], "members": [{"member": "D0₂₃-ZrAl₃(110)", "note": "On the lowest proposed path DFT couldn't converge this step's saddle, so the barrier is only an estimate, which may be too high or too low.", "r²SCAN+rVV10": 2.09, "optB88-vdW": 1.86, "RPBE": 1.92}, {"member": "ZrSi₂(021)", "rev-vdW-DF2": 2.22, "r²SCAN+rVV10": 2.32, "optB88-vdW": 2.2, "RPBE": 2.15}]}]}